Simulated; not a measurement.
{"formula": "Nd4InSbS9", "space_group": "P4_32_12", "property": "a calculation that gave no result", "of": "the gap in a hybrid whose share of exact exchange follows the crystal's screening", "method": {"name": "a dielectric-dependent hybrid, starting from the crystal as relaxed in r²SCAN", "program": "dft", "in_general": "DD-r²SCANH is r²SCAN with a share 1/ε∞ of exact exchange at every range. Elements beyond Ni bring spin–orbit coupling, except beside some lanthanides. Zero-point motion, narrowing wide gaps by up to 1 eV, is omitted. Allowing for both, over 39 solids (Riemelmoser et al., 2026, Nat. Commun. 17, 8323) its mean error was 0.1 eV for gaps under 4.5 eV and 0.4 above. HSE06 rivals it only below 2 eV. The DFT code gives the permittivity and the levels, and our own scripts find the band edges among them.", "caveats": ["Our PAW files hold the 4f electrons of Nd in the core, as those of a trivalent ion, so its 4f moments and levels are left out unless a method treats that shell by name."]}, "notes": ["Its times may leave out other runs that it had begun."], "structure": {"cell": {"a": 10.209, "c": 28.038}, "sites": [["Nd", "8b", -0.0006, 0.2346, 0.3007], ["Nd", "8b", 0.0099, 0.3482, 0.4476], ["Nd", "8b", 0.057, 0.7262, 0.5934], ["Nd", "8b", 0.0599, 0.2748, 0.5892], ["In", "8b", 0.0118, 0.7951, 0.4537], ["Sb", "8b", 0.0093, 0.1368, 0.8065], ["S", "4a", 0.1949, 0.1949, 0], ["S", "4a", 0.8189, 0.8189, 0], ["S", "8b", -0.0017, 0.4968, 0.7821], ["S", "8b", 0.0048, 0.6013, 0.4016], ["S", "8b", 0.0042, 0.9854, 0.398], ["S", "8b", 0.0133, 0.1729, 0.7119], ["S", "8b", 0.0213, 0.812, 0.7], ["S", "8b", 0.1755, 0.7015, 0.8737], ["S", "8b", 0.1881, 0.2984, 0.3721], ["S", "8b", 0.1974, 0.7987, 0.9928]], "relaxed_in": "r²SCAN", "starting_structure": "a measured one from the Crystallography Open Database"}, "notes_on_the_results": {"notes": ["For this cell, the hybrid's levels need more than 48 GiB of memory, and no run with more gave a result here."]}, "run_times": {"this_calculation": ["r²SCAN DFPT permittivity and Born charges with their ground state (120 atoms, 9 k-points, 72-point k-mesh for the field's response in a reduced basis): 32 min on 32 vCPUs (AMD EPYC).", "The DFT code, check of an input that wasn't run, unfinished: 16 s on 32 vCPUs (AMD EPYC).", "Together these used 17 vCPU-hours."]}}